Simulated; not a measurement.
{"formula": "Zn3P2", "space_group": "P4_2/nmc", "property": "relaxed structure and ground state", "method": {"name": "revPBE", "program": "dft", "in_general": "The crystal is relaxed with density functional theory in a plane-wave PAW code, using revPBE, a GGA functional, with spin. DFT starts from a learned potential's guess (PET-MAD or PET-OMat) where that lies near the starting structure, and from the starting structure too where the guess goes far. A few collinear magnetic orders are tried wherever a moment survives, and the relaxation keeps the starting symmetry unless such an order lowers it. All this is at 0 K, for perfectly ordered crystals, without zero-point energy, spin–orbit coupling, a Hubbard U or long-range dispersion forces."}, "structure": {"origin_choice": 2, "cell": {"a": 8.183, "c": 11.551}, "sites": [["Zn", "8g", 0.25, 0.0354, 0.1366], ["Zn", "8g", 0.25, 0.5028, 0.4002], ["Zn", "8g", 0.25, 0.5358, 0.8551], ["P", "4c", 0.75, 0.25, 0.0039], ["P", "4d", 0.25, 0.25, 0.4967], ["P", "8f", 0.0046, 0.9954, 0.25]], "relaxed_in": "revPBE", "starting_structure": "a measured one from the Crystallography Open Database", "before_relaxation": {"space_group": "P4_2/nmc", "origin_choice": 2, "cell": {"a": 8.078, "c": 11.397}, "sites": [["Zn", "8g", 0.25, 0.0325, 0.1334], ["Zn", "8g", 0.25, 0.5033, 0.3962], ["Zn", "8g", 0.25, 0.5324, 0.8568], ["P", "4c", 0.75, 0.25, 0.0029], ["P", "4d", 0.25, 0.25, 0.4943], ["P", "8f", 0.0043, 0.9957, 0.25]]}}, "values": {"volume_Å3_per_atom": 19.34, "density_g_per_cm3": 4.43, "formation_energy_eV_per_atom": -0.212, "band_gap_eV": 0.38, "least_direct_gap_eV": 0.38, "magnetic_order": "none"}, "measured": ["Measured at an unlisted temperature: a = 8.078 Å and c = 11.397 Å (Zhurnal Strukturnoi Khimii 45, 889, 2004; COD 1539991). The relaxed volume is 4.0% larger. In the measured cell, the relaxed fractional coordinates put every atom within 0.05 Å of its measured place."], "notes_on_the_results": {"notes": ["Relaxed Zn₃P₂: space group P4_2/nmc, 40 atoms in the primitive cell, 19.34 Å³ per atom, 4.43 g/cm³", "Neighbours: Zn1 has 4 P (1 at 2.39, 2 at 2.42 and 1 at 2.84 Å) and 3 Zn (1 at 3.06 and 2 at 3.12 Å) [ZnP₄ tetrahedron, uneven bonds, angles 101 to 118°]. Zn2 has 4 P (2 at 2.35 and 2 at 2.65 Å, the nearest two 121° apart) and 5 Zn (1 at 3.06, 2 at 3.12 and 2 at 3.17 Å) [ZnP₄ tetrahedron, uneven bonds, angles 98 to 121°]. Zn3 has 4 P (1 at 2.39, 2 at 2.43 and 1 at 2.85 Å) [ZnP₄ tetrahedron, uneven bonds, angles 100 to 118°]. P1 has 6 Zn (2 at 2.35, 2 at 2.39 and 2 at 2.84 Å). P2 has 6 Zn (2 at 2.35, 2 at 2.39 and 2 at 2.85 Å). P3 has 6 Zn (2 at 2.42, 2 at 2.43 and 2 at 2.65 Å).", "Formation energy: −0.212 eV per atom, from hcp Zn (space group P6_3/mmc) and black P (space group Cmce; measured enthalpies usually start from red P or else from white P, which lies higher).", "Magnetism: no moments survive from a start with parallel spins.", "Band gap (revPBE): 0.38 eV, direct, at Γ."]}, "run_times": {"this_calculation": ["The learned potential PET-MAD, first guess at the structure, which DFT may not use (40 atoms): 10 s on 4 vCPUs (AMD EPYC).", "revPBE single point, 4 runs (40 atoms): from 11 s (3×3×3 k-mesh, light settings) to 47 s (18 k-points, spin-polarised) on 4 vCPUs (AMD EPYC), summing to 2.0 min.", "revPBE relaxation (40 atoms, 36 k-points, 6 steps): 73 s on 16 vCPUs (Intel Xeon).", "revPBE single point with band energies (40 atoms, 36 k-points, bands at 42 k-points): 29 s on 16 vCPUs (AMD EPYC).", "revPBE single point with band energies (40 atoms, 36 k-points, bands at 4 k-points): 29 s on 4 vCPUs (AMD EPYC).", "Together these used 38 vCPU-minutes."]}}